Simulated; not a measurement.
{"formula": "Na5PbO5", "space_group": "C2/m", "property": "electric field gradients and quadrupole couplings", "method": {"name": "r²SCAN", "program": "dft", "known_error": "In our tests on 74 crystals, none a known magnet or with a U, 83 quadrupole couplings lay typically 10% from the measured ones, but small ones can be far off, and in four salts with nearly degenerate d orbitals Fe's Mössbauer splittings were mostly 1.6 to 3 times too large."}, "notes": ["The gradients are for atoms at rest. Vzz is the tensor's principal value of largest size. A coupling is the size of eQVzz/h, for the isotope's tabulated quadrupole moment Q (Stone, IAEA, INDC(NDS)-0833, 2021). A site's number counts its element's sites in the structure's order.", "Spin–orbit coupling is left out, which can move the gradients at and beside Pb. In our tests it moved some heavy elements' by next to nothing, and Bi's in Bi₂Se₃ by over half.", "We haven't compared a gradient at Pb with measurement, so the known error doesn't cover it.", "The gradients are those of the magnetic state, whose order, uneven filling of the orbitals or slight distortion can give a site a gradient or an asymmetry that the structure's symmetry forbids. Where it makes a site's atoms differ, the largest is given. An NQR line leaves out the hyperfine field of that order, which would split it.", "The remaining notes are on the crystal's structure and ground state.", "r²SCAN can give a metal moments that are too large, or that the real one lacks, and can choose the wrong order."], "caution": "Some of these results are doubtful; see the notes after them.", "structure": {"cell": {"a": 10.779, "b": 4.591, "c": 6.513, "beta": 108.49}, "sites": [["Na", "2a", 0, 0, 0], ["Na", "4i", 0.3074, 0, 0.1778], ["Na", "4i", 0.3224, 0, 0.6428], ["Pb", "2c", 0, 0, 0.5], ["O", "2d", 0, 0.5, 0.5], ["O", "4i", 0.1406, 0, 0.3353], ["O", "4i", 0.1539, 0, 0.8129]], "relaxed_in": "r²SCAN", "starting_structure": "a calculated one from the Alexandria database"}, "values": {"sites": {"Na1": {"Vzz_1e21_V_per_m2": 4.03, "asymmetry": 0.49, "Vzz_axis": "along b", "isotope": "23Na", "quadrupole_coupling_size_MHz": 10.1, "highest_NQR_line_MHz": 5.27}, "Na2": {"Vzz_1e21_V_per_m2": 1.68, "asymmetry": 0.88, "Vzz_axis": "at 84° to its shortest bond (to O)", "isotope": "23Na", "quadrupole_coupling_size_MHz": 4.21, "highest_NQR_line_MHz": 2.36}, "Na3": {"Vzz_1e21_V_per_m2": 1.75, "asymmetry": 0.18, "Vzz_axis": "at 26° to its shortest bond (to O)", "isotope": "23Na", "quadrupole_coupling_size_MHz": 4.4, "highest_NQR_line_MHz": 2.21}, "Pb": {"Vzz_1e21_V_per_m2": 24.9, "asymmetry": 0.64}, "O1": {"Vzz_1e21_V_per_m2": 13.4, "asymmetry": 0.1, "isotope": "17O", "quadrupole_coupling_size_MHz": 8.32, "highest_NQR_line_MHz": 2.49}, "O2": {"Vzz_1e21_V_per_m2": 15.7, "asymmetry": 0.05, "isotope": "17O", "quadrupole_coupling_size_MHz": 9.72, "highest_NQR_line_MHz": 2.91}, "O3": {"Vzz_1e21_V_per_m2": 14.7, "asymmetry": 0.05, "isotope": "17O", "quadrupole_coupling_size_MHz": 9.07, "highest_NQR_line_MHz": 2.72}}}, "ground_state": {"method": "r²SCAN", "program": "dft", "energy_above_hull_meV_per_atom": 70, "magnetic_order": "ferromagnetic"}, "notes_on_the_results": {"notes": ["At Pb, O1, O2 and O3, a coarser mesh of k-points may change the gradient by up to a quarter, or by 0.04 × 10²¹ V/m² where it is small.", "Where the asymmetry is near 1, Vzz's sign and axis say little.", "The remaining notes are on the crystal's structure and ground state.", "The ground state's Fermi level lies about 0.3 eV below a gap of about 1.5 eV, with 1 hole between them for every 11 atoms. The crystal's carriers and moments are those of holes in its anions' p bands. A functional without exact exchange spreads such holes too far, and so can a hybrid on the same symmetric structure. A real crystal would probably trap them, on single anions or in bonds between two, and not be a magnetic metal."]}, "run_times": {"this_property": ["r²SCAN single point with electric field gradients, 2 runs (11 atoms, spin-polarised): 49 s (600 k-points) and 1.9 min (1,200 k-points) on 16 vCPUs (Intel Xeon)."]}}